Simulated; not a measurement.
{"formula": "Na2RuO3", "space_group": "C2/c", "property": "surface energy and band edges", "of": {"face": "(0 1 0)", "termination": "Na3RuO4, with 2 O at 1.33 Å beneath it as cut"}, "method": {"name": "r²SCAN on a slab", "program": "dft", "known_error": "Magnets with a gap are untested, and on ten faces of other crystals ionisation energies were on average 0.8 eV too low in r²SCAN and 0.4 eV off in HSE06, and up to 1.7 and 1.1 too low."}, "notes": ["The band edges are the crystal's own, and leave out the face's states in the gap.", "The moments are sizes, for each element's outermost atoms, however deep those lie. Each is within a sphere whose radius is about 0.4 of its atom's shortest bond, so a change in that bond at the face changes the value by that alone.", "The cut breaks 21.0 Na–O (2.25 to 2.49 Å) and 7.0 Ru–O (1.98 to 2.09 Å) bonds per nm², for the two new faces together.", "The slab's atoms weren't shaken in DFT, so any distortion that orders the orbitals at the face may have been missed. In our tests with a U on six faces whose ions have a choice of orbitals, shaking lowered two surface energies, by 12 and 23%.", "The slab is bare and stoichiometric. A learned potential (PET-OMat) chose its cut and starting positions, from which r²SCAN relaxed it, with its middle held. A reconstruction may have been missed.", "The remaining notes are on the crystal's structure and ground state.", "r²SCAN can choose the wrong magnetic order, or give one to a crystal that really has none."], "caution": "Some of these results are doubtful; see the notes after them.", "structure": {"cell": {"a": 5.424, "b": 9.311, "c": 10.711, "beta": 99.79}, "sites": [["Na", "4c", 0.25, 0.25, 0], ["Na", "4e", 0, 0.5854, 0.25], ["Na", "8f", 0.2386, 0.4201, 0.5012], ["Ru", "4e", 0, 0.2525, 0.25], ["Ru", "4e", 0, 0.9173, 0.25], ["O", "8f", 0.0979, 0.0852, 0.1473], ["O", "8f", 0.1438, 0.4004, 0.146], ["O", "8f", 0.1446, 0.2295, 0.6466]], "relaxed_in": "r²SCAN", "starting_structure": "a measured one from the Crystallography Open Database", "slab": {"atoms": 240, "thickness_A": 23.3, "surface_cell": {"a": 10.71, "b": 10.85, "gamma": 80.2}}}, "values": {"surface_energy_J_per_m2": 1.19, "ionisation_energy_eV": 3.22, "electron_affinity_eV": 2.53, "gap_at_face_eV": 0.56, "empty_surface_states_below_conduction_bottom_eV": 0.13, "tensile_surface_stress_averaged_over_directions_N_per_m": 0.2, "outer_atoms_move_out_from_slab_middle_A": {"O": {"least": -0.19, "greatest": 0.0}, "Na": 0.09, "Ru": -0.37}, "moment_within_spheres_of_topmost_atoms_μB": {"Ru": 0.54}, "their_moment_within_spheres_in_the_crystal_μB": {"Ru": 1.11}}, "ground_state": {"method": "r²SCAN", "program": "dft", "energy_above_hull_meV_per_atom": 0, "magnetic_order": "antiferromagnetic"}, "notes_on_the_results": {"notes": ["Those differ slightly, which adds to the error of any difference between the runs, and can by itself fail a check.", "The slab was started in the crystal's magnetic order, and no other was tried, but the spins of some Ru atoms near a face turned over.", "HSE06 wasn't run on this slab, and so gives no band edges, but it gives the crystal a gap of 2.14 eV.", "Another cut of this face gives 1.31 J/m².", "The remaining notes are on the crystal's structure and ground state.", "In its magnetic order, a distortion strains the crystal by up to 0.8% and shifts atoms by up to 0.05 Å, which is averaged out in the structure that is given.", "Without a U, the gap in r²SCAN of a compound with moments on an open d shell can be several times too narrow.", "The ground state leaves out spin–orbit coupling, which is strong on Ru, and can change or remove the moments, and with them the order and any gap."]}, "run_times": {"this_property": ["The learned potential PET-OMat, first guess at the structure, which DFT may not use (48 atoms): 12 s on 4 vCPUs (Intel Xeon).", "The learned potential PET-OMat, screening and relaxations of candidate slabs, 6 runs: from 7 s (at most 96 atoms) to 8.2 min (at most 200 atoms, 8 faces) on 16 vCPUs, summing to 18 min.", "r²SCAN relaxation in a fixed cell, 7 runs (spin-polarised, cell with vacuum): from 4.4 min (48 atoms, 28 k-points, 3 steps) to 15 min (144 atoms, 6 k-points, 20 steps) on 16 vCPUs, summing to 72 min.", "r²SCAN relaxation in a fixed cell (240 atoms, 9 k-points, spin-polarised, cell with vacuum, 7 steps): 14 min on 32 vCPUs (AMD EPYC).", "r²SCAN single point, 11 runs (spin-polarised): from 64 s (48 atoms, 72 k-points) to 24 min (240 atoms, 9 k-points, cell with vacuum) on 16 vCPUs, summing to 81 min.", "r²SCAN single point with band energies, 6 runs (spin-polarised): from 18 s (48 atoms, 16 k-points, bands at 1 k-point) to 55 min (240 atoms, 9 k-points, bands at 14 k-points, cell with vacuum) on 16 vCPUs, summing to 1.7 h.", "r²SCAN relaxation in a fixed cell, 3 runs (spin-polarised, cell with vacuum): from 12 min (48 atoms, 15 k-points, 6 steps) to 7.0 h (144 atoms, 9 k-points, 9 steps) on 16 vCPUs (AMD EPYC), summing to 9.7 h.", "r²SCAN single point, 2 runs (48 atoms, spin-polarised, cell with vacuum): 2.6 min (12 k-points) and 19 min (66 k-points) on 16 vCPUs (AMD EPYC).", "r²SCAN single point (96 atoms, 66 k-points, spin-polarised, cell with vacuum): 83 min on 32 vCPUs (AMD EPYC).", "HSE06 single point with band energies (48 atoms, 16 k-points, bands at 2 k-points, spin-polarised): 1.8 min on 32 vCPUs (AMD EPYC).", "HSE06 single point (48 atoms, 12 k-points, spin-polarised, cell with vacuum): 83 min on 16 vCPUs (AMD EPYC).", "Together these used 308 vCPU-hours.", "These runs were for 5 cuts of its faces together."]}}